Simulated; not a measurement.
{"series": "A molecule breaks one of a surface atom's bonds (the etchant: H₂O; the proton's relay: H₂O; the surface: Si(110), with one H on each top Si atom; the site: 1; the atom's end groups at first: (OH); the kind of bond: one to the solid; the earlier steps' gas: H₂O)", "what_changes": "the number of earlier steps on that atom, and where an atom has unlike bonds the one that breaks", "about": "These values are gathered from the members' own records, and the series may have further members that aren't given here. A pair of members is compared in the methods that have both. The methods disagree on it if two put it in opposite orders, each by more than any stated margin, and it's otherwise too close to tell if one is within that margin. Signs are counted likewise. A percentage is null where the mean size is within the margin. Agreement between methods doesn't show that they're right.", "quantities": [{"quantity": "the barrier from the lowest earlier minimum on the surface to the saddle, in eV", "methods_and_checks": ["Plane-wave PAW DFT on slabs in VASP 6.6.1, with no zero-point terms. A learned potential proposed the structures, r²SCAN+rVV10 converged them, and any other method is a single point on those. Where 17 saddles from the same search were set against experiments, mostly for small molecules on silicon and metals, r²SCAN+rVV10's energy from the gas was off by 0.38 eV on average (70% of their mean size), and too low in 16. Against seven measured activation energies of eliminations from silanes, halodisilanes and germanes in the gas, r²SCAN+rVV10 with zero-point terms was off by 0.18 eV on average (8%), and missed our mark on the changes between like reactions (0.28 eV off, or about 100% of their mean size). On those molecules ωB97M-V (7%) and CCSD(T) (5%) met our marks. The highest step of one atom's removal didn't predict the measured activation energies of eight whole etches of Si and SiO₂, and missed our mark. Three of those, all by halogens or their atoms, had a stage for which no path to a stable product was found, and the other five were off by 0.8 eV on average (about 80%). These checks, and any counts of repeated searches, are from calculations in our DFT code, another code. The quickest 26 of 28 steps that were searched afresh in both codes had the same sort of outcome, though in one a search found only a part of the path. Their r²SCAN+rVV10 barriers and other energies differed by a mean 0.018 eV (under 2%), and by at most 0.05 eV but for two reaction energies (0.13 and 0.28 eV), whose searches probably found different products. The other 2 weren't compared. RPBE has no dispersion term, so can put a state that dispersion binds, as it does a large adsorbed molecule, far too high. The methods' agreement is therefore also counted without it. A value “on a cluster” is a hybrid's on the slab, corrected to the named method on a cluster that is cut from it, and so isn't independent of that hybrid's."]}, {"quantity": "the largest rise on the whole way from the reactants to the products, any desorption included, in eV", "methods_and_checks": ["Plane-wave PAW DFT on slabs in VASP 6.6.1, with no zero-point terms. A learned potential proposed the structures, r²SCAN+rVV10 converged them, and any other method is a single point on those. Where 17 saddles from the same search were set against experiments, mostly for small molecules on silicon and metals, r²SCAN+rVV10's energy from the gas was off by 0.38 eV on average (70% of their mean size), and too low in 16. Against seven measured activation energies of eliminations from silanes, halodisilanes and germanes in the gas, r²SCAN+rVV10 with zero-point terms was off by 0.18 eV on average (8%), and missed our mark on the changes between like reactions (0.28 eV off, or about 100% of their mean size). On those molecules ωB97M-V (7%) and CCSD(T) (5%) met our marks. The highest step of one atom's removal didn't predict the measured activation energies of eight whole etches of Si and SiO₂, and missed our mark. Three of those, all by halogens or their atoms, had a stage for which no path to a stable product was found, and the other five were off by 0.8 eV on average (about 80%). These checks, and any counts of repeated searches, are from calculations in our DFT code, another code. The quickest 26 of 28 steps that were searched afresh in both codes had the same sort of outcome, though in one a search found only a part of the path. Their r²SCAN+rVV10 barriers and other energies differed by a mean 0.018 eV (under 2%), and by at most 0.05 eV but for two reaction energies (0.13 and 0.28 eV), whose searches probably found different products. The other 2 weren't compared. RPBE has no dispersion term, so can put a state that dispersion binds, as it does a large adsorbed molecule, far too high. The methods' agreement is therefore also counted without it. A value “on a cluster” is a hybrid's on the slab, corrected to the named method on a cluster that is cut from it, and so isn't independent of that hybrid's."]}, {"quantity": "the saddle's energy from the gas, in eV", "methods_and_checks": ["Plane-wave PAW DFT on slabs in VASP 6.6.1, with no zero-point terms. A learned potential proposed the structures, r²SCAN+rVV10 converged them, and any other method is a single point on those. Where 17 saddles from the same search were set against experiments, mostly for small molecules on silicon and metals, r²SCAN+rVV10's energy from the gas was off by 0.38 eV on average (70% of their mean size), and too low in 16. Against seven measured activation energies of eliminations from silanes, halodisilanes and germanes in the gas, r²SCAN+rVV10 with zero-point terms was off by 0.18 eV on average (8%), and missed our mark on the changes between like reactions (0.28 eV off, or about 100% of their mean size). On those molecules ωB97M-V (7%) and CCSD(T) (5%) met our marks. The highest step of one atom's removal didn't predict the measured activation energies of eight whole etches of Si and SiO₂, and missed our mark. Three of those, all by halogens or their atoms, had a stage for which no path to a stable product was found, and the other five were off by 0.8 eV on average (about 80%). These checks, and any counts of repeated searches, are from calculations in our DFT code, another code. The quickest 26 of 28 steps that were searched afresh in both codes had the same sort of outcome, though in one a search found only a part of the path. Their r²SCAN+rVV10 barriers and other energies differed by a mean 0.018 eV (under 2%), and by at most 0.05 eV but for two reaction energies (0.13 and 0.28 eV), whose searches probably found different products. The other 2 weren't compared. RPBE has no dispersion term, so can put a state that dispersion binds, as it does a large adsorbed molecule, far too high. The methods' agreement is therefore also counted without it. A value “on a cluster” is a hybrid's on the slab, corrected to the named method on a cluster that is cut from it, and so isn't independent of that hybrid's."]}, {"quantity": "the adsorption energy, in eV", "methods_and_checks": ["Plane-wave PAW DFT on slabs in VASP 6.6.1, with no zero-point terms. A learned potential proposed the structures, r²SCAN+rVV10 converged them, and any other method is a single point on those. Where 17 saddles from the same search were set against experiments, mostly for small molecules on silicon and metals, r²SCAN+rVV10's energy from the gas was off by 0.38 eV on average (70% of their mean size), and too low in 16. Against seven measured activation energies of eliminations from silanes, halodisilanes and germanes in the gas, r²SCAN+rVV10 with zero-point terms was off by 0.18 eV on average (8%), and missed our mark on the changes between like reactions (0.28 eV off, or about 100% of their mean size). On those molecules ωB97M-V (7%) and CCSD(T) (5%) met our marks. The highest step of one atom's removal didn't predict the measured activation energies of eight whole etches of Si and SiO₂, and missed our mark. Three of those, all by halogens or their atoms, had a stage for which no path to a stable product was found, and the other five were off by 0.8 eV on average (about 80%). These checks, and any counts of repeated searches, are from calculations in our DFT code, another code. The quickest 26 of 28 steps that were searched afresh in both codes had the same sort of outcome, though in one a search found only a part of the path. Their r²SCAN+rVV10 barriers and other energies differed by a mean 0.018 eV (under 2%), and by at most 0.05 eV but for two reaction energies (0.13 and 0.28 eV), whose searches probably found different products. The other 2 weren't compared. RPBE has no dispersion term, so can put a state that dispersion binds, as it does a large adsorbed molecule, far too high. The methods' agreement is therefore also counted without it. A value “on a cluster” is a hybrid's on the slab, corrected to the named method on a cluster that is cut from it, and so isn't independent of that hybrid's."], "members": [{"member": "0, (*Si)(*SiH)₂Si(OH), bond to *Si (a back bond)", "note": "Its own record lists a doubt.", "r²SCAN+rVV10": -0.86, "CCSD(T) on a cluster": -0.71, "HSE06-D3(BJ)": -0.77, "rev-vdW-DF2": -0.78, "RPBE": -0.26, "ωB97M-V on a cluster": -0.74}, {"member": "0, (*Si)(*SiH)₂Si(OH), bond to *SiH (a chain bond)", "note": "Its own record lists a doubt.", "r²SCAN+rVV10": -0.87, "CCSD(T) on a cluster": -0.72, "HSE06-D3(BJ)": -0.8, "rev-vdW-DF2": -0.8, "RPBE": -0.35, "ωB97M-V on a cluster": -0.76}, {"member": "1, (*Si)(*SiH)Si(OH)₂, bond to *Si (a back bond)", "note": "Its own record lists a doubt. Its path starts with one bond already parted, for which no saddle was located. On its path the second molecule reacts by itself, and relays no proton, and the first only takes its place afterwards. Earlier steps pressed their atoms into a tight place, and the value includes the relief of any strain there.", "r²SCAN+rVV10": -1.02, "CCSD(T) on a cluster": -0.86, "HSE06-D3(BJ)": -0.96, "rev-vdW-DF2": -0.96, "RPBE": -0.42, "ωB97M-V on a cluster": -0.88}, {"member": "1, (*Si)(*SiH)Si(OH)₂, bond to *SiH (a chain bond)", "note": "Earlier steps pressed their atoms into a tight place, and the value includes the relief of any strain there.", "r²SCAN+rVV10": -1.02, "CCSD(T) on a cluster": -0.86, "HSE06-D3(BJ)": -0.96, "rev-vdW-DF2": -0.96, "RPBE": -0.41, "ωB97M-V on a cluster": -0.89}, {"member": "2, (*Si)Si(OH)₃, bond to *Si (a back bond)", "note": "Its own record lists a doubt. On its path the second molecule reacts by itself, and relays no proton, and the first only takes its place afterwards. Earlier steps left its group in a pit, and the value includes the relief of any strain there.", "r²SCAN+rVV10": -1.06, "CCSD(T) on a cluster": -0.9, "HSE06-D3(BJ)": -0.99, "rev-vdW-DF2": -1.01, "RPBE": -0.45, "ωB97M-V on a cluster": -0.95}], "agreement": {"margin": 0.03, "all methods but CCSD(T) on a cluster and RPBE and ωB97M-V on a cluster": {"on_each_member's_sign": {"agree": 5, "disagree": 0}, "on_each_pair's_order": {"agree": 6, "disagree": 0, "too_close_to_tell": 4}}, "all methods": {"on_each_member's_sign": {"agree": 5, "disagree": 0}, "on_each_pair's_order": {"agree": 6, "disagree": 0, "too_close_to_tell": 4}}, "HSE06-D3(BJ) against r²SCAN+rVV10": {"on_each_member's_sign": {"agree": 5, "disagree": 0}, "on_each_pair's_order": {"agree": 6, "disagree": 0, "too_close_to_tell": 4}, "mean_difference": 0.07, "mean_absolute_difference_as_percent_of_the_mean_size": 7.2, "mean_absolute_difference_in_changes_between_members_as_percent_of_their_mean_size": 12.7}, "rev-vdW-DF2 against r²SCAN+rVV10": {"on_each_member's_sign": {"agree": 5, "disagree": 0}, "on_each_pair's_order": {"agree": 8, "disagree": 0, "too_close_to_tell": 2}, "mean_difference": 0.064, "mean_absolute_difference_as_percent_of_the_mean_size": 6.6, "mean_absolute_difference_in_changes_between_members_as_percent_of_their_mean_size": 12.7}, "CCSD(T) on a cluster against r²SCAN+rVV10": {"on_each_member's_sign": {"agree": 5, "disagree": 0}, "on_each_pair's_order": {"agree": 8, "disagree": 0, "too_close_to_tell": 2}, "mean_difference": 0.156, "mean_absolute_difference_as_percent_of_the_mean_size": 16.1, "mean_absolute_difference_in_changes_between_members_as_percent_of_their_mean_size": 5.5}, "RPBE against r²SCAN+rVV10": {"on_each_member's_sign": {"agree": 5, "disagree": 0}, "on_each_pair's_order": {"agree": 7, "disagree": 0, "too_close_to_tell": 3}, "mean_difference": 0.588, "mean_absolute_difference_as_percent_of_the_mean_size": 60.9, "mean_absolute_difference_in_changes_between_members_as_percent_of_their_mean_size": 34.5}, "ωB97M-V on a cluster against r²SCAN+rVV10": {"on_each_member's_sign": {"agree": 5, "disagree": 0}, "on_each_pair's_order": {"agree": 8, "disagree": 0, "too_close_to_tell": 2}, "mean_difference": 0.122, "mean_absolute_difference_as_percent_of_the_mean_size": 12.6, "mean_absolute_difference_in_changes_between_members_as_percent_of_their_mean_size": 14.5}}}, {"quantity": "the reaction energy, in eV", "methods_and_checks": ["Plane-wave PAW DFT on slabs in VASP 6.6.1, with no zero-point terms. A learned potential proposed the structures, r²SCAN+rVV10 converged them, and any other method is a single point on those. Where 17 saddles from the same search were set against experiments, mostly for small molecules on silicon and metals, r²SCAN+rVV10's energy from the gas was off by 0.38 eV on average (70% of their mean size), and too low in 16. Against seven measured activation energies of eliminations from silanes, halodisilanes and germanes in the gas, r²SCAN+rVV10 with zero-point terms was off by 0.18 eV on average (8%), and missed our mark on the changes between like reactions (0.28 eV off, or about 100% of their mean size). On those molecules ωB97M-V (7%) and CCSD(T) (5%) met our marks. The highest step of one atom's removal didn't predict the measured activation energies of eight whole etches of Si and SiO₂, and missed our mark. Three of those, all by halogens or their atoms, had a stage for which no path to a stable product was found, and the other five were off by 0.8 eV on average (about 80%). These checks, and any counts of repeated searches, are from calculations in our DFT code, another code. The quickest 26 of 28 steps that were searched afresh in both codes had the same sort of outcome, though in one a search found only a part of the path. Their r²SCAN+rVV10 barriers and other energies differed by a mean 0.018 eV (under 2%), and by at most 0.05 eV but for two reaction energies (0.13 and 0.28 eV), whose searches probably found different products. The other 2 weren't compared. RPBE has no dispersion term, so can put a state that dispersion binds, as it does a large adsorbed molecule, far too high. The methods' agreement is therefore also counted without it. A value “on a cluster” is a hybrid's on the slab, corrected to the named method on a cluster that is cut from it, and so isn't independent of that hybrid's."], "members": [{"member": "0, (*Si)(*SiH)₂Si(OH), bond to *Si (a back bond)", "note": "Its own record lists a doubt.", "r²SCAN+rVV10": -0.53, "CCSD(T) on a cluster": -0.46, "HSE06-D3(BJ)": -0.33, "rev-vdW-DF2": -0.44, "RPBE": -0.16, "ωB97M-V on a cluster": -0.54}, {"member": "0, (*Si)(*SiH)₂Si(OH), bond to *SiH (a chain bond)", "note": "Its own record lists a doubt.", "r²SCAN+rVV10": 0.1, "CCSD(T) on a cluster": 0.14, "HSE06-D3(BJ)": 0.23, "rev-vdW-DF2": 0.21, "RPBE": 0.84, "ωB97M-V on a cluster": 0.04}, {"member": "1, (*Si)(*SiH)Si(OH)₂, bond to *Si (a back bond)", "note": "Its own record lists a doubt. On its path the second molecule reacts by itself, and relays no proton, and the first only takes its place afterwards. Earlier steps pressed their atoms into a tight place, and the value includes the relief of any strain there.", "r²SCAN+rVV10": -1.61, "CCSD(T) on a cluster": -1.55, "HSE06-D3(BJ)": -1.38, "rev-vdW-DF2": -1.45, "RPBE": -1.49, "ωB97M-V on a cluster": -1.6}, {"member": "1, (*Si)(*SiH)Si(OH)₂, bond to *SiH (a chain bond)", "note": "Earlier steps pressed their atoms into a tight place, and the value includes the relief of any strain there.", "r²SCAN+rVV10": -0.34, "CCSD(T) on a cluster": -0.38, "HSE06-D3(BJ)": -0.19, "rev-vdW-DF2": -0.21, "RPBE": 0.44, "ωB97M-V on a cluster": -0.44}, {"member": "2, (*Si)Si(OH)₃, bond to *Si (a back bond)", "note": "Its own record lists a doubt. On its path the second molecule reacts by itself, and relays no proton, and the first only takes its place afterwards. Earlier steps left its group in a pit, and the value includes the relief of any strain there.", "r²SCAN+rVV10": -2.49, "CCSD(T) on a cluster": -2.45, "HSE06-D3(BJ)": -2.23, "rev-vdW-DF2": -2.32, "RPBE": -3.36, "ωB97M-V on a cluster": -2.47}], "agreement": {"margin": 0.03, "all methods but CCSD(T) on a cluster and RPBE and ωB97M-V on a cluster": {"on_each_member's_sign": {"agree": 5, "disagree": 0}, "on_each_pair's_order": {"agree": 10, "disagree": 0}}, "all methods": {"on_each_member's_sign": {"agree": 4, "disagree": 1}, "on_each_pair's_order": {"agree": 10, "disagree": 0}}, "HSE06-D3(BJ) against r²SCAN+rVV10": {"on_each_member's_sign": {"agree": 5, "disagree": 0}, "on_each_pair's_order": {"agree": 10, "disagree": 0}, "mean_difference": 0.194, "mean_absolute_difference_as_percent_of_the_mean_size": 19.1, "mean_absolute_difference_in_changes_between_members_as_percent_of_their_mean_size": 5.3}, "rev-vdW-DF2 against r²SCAN+rVV10": {"on_each_member's_sign": {"agree": 5, "disagree": 0}, "on_each_pair's_order": {"agree": 10, "disagree": 0}, "mean_difference": 0.132, "mean_absolute_difference_as_percent_of_the_mean_size": 13.0, "mean_absolute_difference_in_changes_between_members_as_percent_of_their_mean_size": 3.3}, "CCSD(T) on a cluster against r²SCAN+rVV10": {"on_each_member's_sign": {"agree": 5, "disagree": 0}, "on_each_pair's_order": {"agree": 10, "disagree": 0}, "mean_difference": 0.034, "mean_absolute_difference_as_percent_of_the_mean_size": 4.9, "mean_absolute_difference_in_changes_between_members_as_percent_of_their_mean_size": 3.7}, "RPBE against r²SCAN+rVV10": {"on_each_member's_sign": {"agree": 4, "disagree": 1}, "on_each_pair's_order": {"agree": 10, "disagree": 0}, "mean_difference": 0.228, "mean_absolute_difference_as_percent_of_the_mean_size": 56.8, "mean_absolute_difference_in_changes_between_members_as_percent_of_their_mean_size": 60.8}, "ωB97M-V on a cluster against r²SCAN+rVV10": {"on_each_member's_sign": {"agree": 5, "disagree": 0}, "on_each_pair's_order": {"agree": 10, "disagree": 0}, "mean_difference": -0.028, "mean_absolute_difference_as_percent_of_the_mean_size": 3.9, "mean_absolute_difference_in_changes_between_members_as_percent_of_their_mean_size": 4.8}}}]}